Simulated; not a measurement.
{"formula": "CsMnBi", "space_group": "P4/nmm", "property": "orbital make-up of the electronic states", "method": {"name": "r²SCAN+rVV10, with Löwdin's projections of the states", "program": "our DFT code", "known_error": "In our tests on 61 crystals, our DFT code and VASP agreed within 0.05 eV on a centre and 1 point on a share nine times in ten, but another choice of orbitals often changes a share by 10 to 60% of itself, and typically moves a centre by 0.1 eV, or by 0.3 for an early metal's d and 0.7 for a metal's p."}, "notes": ["Our DFT code projects the states on free atoms' orbitals, made orthogonal by Löwdin's method, and our own script averages over energy, so counts and shares are approximate.", "A shell's centre is the mean energy of the middle 80% of its filled states, over all its element's atoms, and its marks are the means around their 10% and 90% points. Its count includes its share of the bonds, so a formally empty shell has one too.", "Energies are from the valence-band top, and states are counted down to −12 eV, or −17 for Cs 5p, Bi 6s and Bi 6p. A shell may have gaps between its marks, so its centre is a mean and needn't be a level. Weight in a distant band can pull a mark far out, and the centre too.", "The shares of the highest filled and the lowest empty state are means over any states that are degenerate with them. Those within 0.3 eV can differ, since a flatter band nearby can outweigh that state.", "The empty d shell of Cs isn't projected on, so the other atoms' shares take in part of that weight.", "These states are calculated without spin–orbit coupling, which would split Bi 6p and Cs 5p, and could mix or swap the make-up of the band edges.", "The remaining notes are on the crystal's structure and ground state.", "The ground state's two gaps alone don't show whether spin–orbit coupling has inverted the bands.", "Without spin–orbit coupling, the gap in r²SCAN+rVV10 of a compound of Pb, Bi or Po can be far wider than the real one, as it is in PbTe and Bi₂Te₃.", "With spin–orbit coupling a gap in r²SCAN+rVV10 is usually too narrow, unless the bands are inverted, so it needn't be nearer the real one than the gap without.", "r²SCAN+rVV10 can choose the wrong magnetic order, or give one to a crystal that really has none."], "caution": "Some of these results are doubtful; see the notes after them.", "values": {"filled_shells": {"Cs 5p": {"electrons_per_atom": 6.0, "centre_eV": -9.78, "lower_mark_eV": -10.4, "upper_mark_eV": -9.4}, "Mn 3d": {"electrons_per_atom": 5.4, "centre_eV": -3.31, "lower_mark_eV": -3.8, "upper_mark_eV": -1.5}, "Bi 6s": {"electrons_per_atom": 1.8, "centre_eV": -10.39, "lower_mark_eV": -11.0, "upper_mark_eV": -8.0}, "Bi 6p": {"electrons_per_atom": 4.5, "centre_eV": -1.74, "lower_mark_eV": -3.7, "upper_mark_eV": -0.5}}, "shares_within_0.3_eV_of_the_valence_band_top_percent": {"Bi 6p": 66, "Mn 3d": 25, "the rest": 9}, "shares_within_0.3_eV_of_the_conduction_band_bottom_percent": {"Mn 3d": 24, "Bi 6p": 4, "Bi 6s": 2, "the rest": 70}, "shares_of_the_highest_filled_state_percent": {"Bi 6p": 62, "Mn 3d": 33, "the rest": 5}, "shares_of_the_lowest_empty_state_percent": {"Mn 3d": 20, "Bi 6p": 2, "the rest": 78}}, "structure": {"origin_choice": 2, "cell": {"a": 4.841, "c": 9}, "sites": [["Cs", "2c", 0.25, 0.25, 0.3549], ["Mn", "2a", 0.75, 0.25, 0], ["Bi", "2c", 0.25, 0.25, 0.825]], "relaxed_in": "r²SCAN+rVV10", "starting_structure": "a calculated one from the Materials Project"}, "ground_state": {"method": "r²SCAN+rVV10", "program": "our DFT code", "energy_above_hull_meV_per_atom": 0, "magnetic_order": "antiferromagnetic"}, "notes_on_the_results": {"notes": ["The highest energy at which Cs 5p holds most of the states is −9.29 eV, and the next band begins 5.15 eV above that.", "The rest of the states lies in shells that aren't named, such as most elements' outer s, or in no orbital, as between the atoms. At the conduction-band bottom it is so large that the named shells are a poor description. Most metals' empty p shells aren't projected on, so their neighbours' counts and shares take in part of that weight."]}, "run_times": {"this_property": ["Our DFT code, r²SCAN+rVV10 single point with density of states (12 atoms, 108 k-points, 576-point k-mesh for the density of states, spin-polarised): 39 s on 16 vCPUs (AMD EPYC)."]}}